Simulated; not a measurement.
{"formula": "Zr2Co5GaB2", "space_group": "P4/mbm", "property": "relaxed structure and formation energy", "method": {"name": "r²SCAN", "program": "dft", "known_error": "On magnetic metals in our tests, it missed measured formation enthalpies by 0.08 eV per atom and volumes by 2% on average. Its competing phases and elements may have used any of our builds. Put on one zero, their energies agreed within 0.13 meV per atom in nine of ten, but about one magnetic run in fifty ended in another state."}, "notes": ["A learned potential took the relaxation's first steps, and DFT finished it. No distortion of lower symmetry was looked for, except any that an order of spins or orbitals brings, so the crystal may be unstable against one.", "The hull is built from a list of measured and predicted phases of these elements, in the same method. Most of those were relaxed by a learned potential and then loosely by DFT, which in a few left the potential's cell as it was.", "In our tests the cohesive energies of 22 transition metals missed by 0.4 eV per atom on average, and a compound carries its elements' errors in proportion.", "The states at the Fermi level are averaged over about 0.1 eV.", "A label such as Co1 counts that element's sites, in the structure's order.", "Our list of phases has no other structure of this formula, so none was compared.", "r²SCAN puts the magnetic metals Cr, Fe and Co too low in energy beside many of their compounds, so one that has been made can seem unstable, most of all where that element is among its competing phases. In our tests, the formation energies of CoSb, Co₂P, Zr₂Co, HfCo₂, FeGe, FeSi and Cr₃Si lay about 0.1 to 0.2 eV per atom above measured ones, but those of Pt's alloys with Cr or Fe (CrPt₃, FePt, FePt₃ and Fe₃Pt) lay about as far below.", "r²SCAN can give a metal moments that are too large, or that the real one lacks, and can choose the wrong order."], "values": {"formation_energy_eV_per_atom": -0.459, "energy_above_hull_meV_per_atom": 33, "cohesive_energy_eV_per_atom": 5.48, "band_gap_eV": 0.0, "states_at_fermi_level_per_eV_per_atom": 0.36, "unenhanced_sommerfeld_coefficient_mJ_per_K2_per_mol_of_atoms": 0.85, "density_g_per_cm3": 8.22, "volume_Å3_per_atom": 11.49, "magnetic_order": "antiferromagnetic", "kind_of_order_is_decided_in_this_method": true, "net_moment_μB_per_formula_unit": 0.0, "dimensions_of_bonding": 3, "is_polar": false, "nearest_neighbours_Å": {"Co–B": 2.09, "Zr–B": 2.52, "Co–Ga": 2.54}, "neighbours": {"Zr": "3 B (1 at 2.52 and 2 at 2.63 Å), 10 Co (2 at 2.65, 4 at 2.72 and 4 at 2.76 Å), 2 Zr at 3.02 Å and 2 Ga at 3.21 Å", "Co1": "4 B at 2.10 Å, 4 Co at 2.48 Å and 4 Zr at 2.65 Å", "Co2": "2 B at 2.09 Å (93° apart), 2 Co at 2.48 and 2.57 Å, 2 Ga at 2.54 Å and 4 Zr (2 at 2.72 and 2 at 2.76 Å)", "Ga": "8 Co at 2.54 Å, 2 Ga at 3.02 Å and 4 Zr at 3.21 Å", "B": "6 Co (4 at 2.09 and 2 at 2.10 Å) and 3 Zr (1 at 2.52 and 2 at 2.63 Å) [BCo₆Zr₃ tricapped trigonal prism]"}, "lowest_mixture_of_other_formulas": [{"formula": "Co2ZrGa", "space_group": "Fm-3m", "share_of_atoms": 0.4, "formation_energy_eV_per_atom": -0.434, "structure_is_from": "the Materials Project"}, {"formula": "ZrB2", "space_group": "P6/mmm", "share_of_atoms": 0.3, "formation_energy_eV_per_atom": -1.063, "structure_is_from": "the Materials Project"}, {"formula": "Co", "share_of_atoms": 0.3}], "energy_above_that_mixture_meV_per_atom": 33}, "structure": {"cell": {"a": 8.717, "c": 3.024}, "sites": [["Zr", "4g", 0.1769, 0.6769, 0], ["Co", "2c", 0, 0.5, 0.5], ["Co", "8j", 0.0684, 0.2234, 0.5], ["Ga", "2a", 0, 0, 0], ["B", "4g", 0.3812, 0.8812, 0]], "relaxed_in": "r²SCAN", "before_relaxation": {"source": "a calculated one from the Alexandria database", "space_group": "P4/mbm", "cell": {"a": 8.685, "c": 3.104}, "sites": [["Zr", "4g", 0.1774, 0.6774, 0], ["Co", "2c", 0, 0.5, 0.5], ["Co", "8j", 0.0685, 0.2245, 0.5], ["Ga", "2a", 0, 0, 0], ["B", "4g", 0.3812, 0.8812, 0]]}}, "notes_on_the_results": {"notes": ["The formation energy is relative to ω-Zr (lower in r²SCAN than its usual form), ferromagnetic fcc Co (lower in r²SCAN than its usual form), α-Ga and α-rhombohedral B."]}, "run_times": {"relaxation_and_ground_state": ["The learned potential PET-OMat, first guess at the structure, which DFT may not use (20 atoms): 8 s on 4 vCPUs (AMD EPYC).", "r²SCAN single point, 3 runs (20 atoms): from 14 s (224 k-points, light settings) to 33 s (352 k-points) on 4 vCPUs (AMD EPYC), summing to 68 s.", "r²SCAN single point, 17 runs: from 10 s (20 atoms, 224 k-points, spin-polarised, light settings) to 74 s (40 atoms, 160 k-points, spin-polarised, light settings) on 16 vCPUs, summing to 9.1 min.", "r²SCAN relaxation, 4 runs: from 9 s (20 atoms, 162 k-points, 5 steps) to 2.2 min (40 atoms, 90 k-points, spin-polarised, 7 steps) on 16 vCPUs (AMD EPYC), summing to 3.8 min.", "r²SCAN single point, 3 runs (40 atoms, spin-polarised, light settings): from 3.5 min (128 k-points) to 11 min (160 k-points) on 16 vCPUs (AMD EPYC), summing to 18 min.", "r²SCAN relaxation, 3 runs (40 atoms, 90 k-points, spin-polarised, 6 steps): 8.5 to 12 min each on 16 vCPUs (AMD EPYC), summing to 33 min.", "r²SCAN single point with band energies (40 atoms, 200 k-points, bands at 73 k-points, spin-polarised): 2.0 min on 16 vCPUs (AMD EPYC).", "Together these used 18 vCPU-hours."]}}